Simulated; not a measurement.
{"formula": "MnPt", "space_group": "P4/mmm", "property": "the formation energy and the cohesive energy", "method": {"name": "the RPA on formation and cohesion, starting from the crystal as relaxed in r²SCAN", "program": "VASP 6.6.1", "as_run": ["VASP calculated the energy by the RPA, with exact exchange, on r²SCAN's orbitals, for the structure that r²SCAN relaxed, and moved no atom."], "by_quantity": ["formation energy: RPA; from α-Mn", "cohesive energy: RPA"], "in_general": "Exact exchange plus correlation in the random-phase approximation (RPA), on r²SCAN's orbitals, for the relaxed crystal, its elements and most free atoms, without vibrations. It takes metals and magnets. In our tests it missed 41 measured formation enthalpies by 0.05 eV per atom on average, and r²SCAN by 0.07. Twelve light insulators' cohesive energies were 0.1 to 0.4 eV per atom below the measurements in Goldzak et al. (2022). VASP gives the exchange and correlation energies. In a second check, our DFT code repeats them for the crystal and most elements, but no free atom. Our own scripts combine and extrapolate runs with several cutoffs, k-meshes, boxes and frozen cores.", "caveats": ["In our two tests on magnetic alloys the RPA was no surer than r²SCAN: both came within 0.02 eV per atom of CoPt's measured formation enthalpy, and bound FePt about 0.1 too strongly.", "The error is judged from the changes with the k-mesh and from tests against a second program. The cohesive energy's error also has an allowance for the free atoms, which is largest, and partly a guess, for an open d shell. Both errors leave out the RPA's own error.", "The RPA's orbitals, r²SCAN's and not PBEsol's, were chosen here partly because they matched measured energies and volumes slightly better, in tests that may have included this crystal."]}, "notes": ["VASP calculated the energy by the RPA, with exact exchange, on r²SCAN's orbitals, for the structure that r²SCAN relaxed, and moved no atom.", "In our two tests on magnetic alloys the RPA was no surer than r²SCAN: both came within 0.02 eV per atom of CoPt's measured formation enthalpy, and bound FePt about 0.1 too strongly.", "Each code has its own such shift, which cancels in a formation energy as far as the atoms keep their elements' moments.", "The error is judged from the changes with the k-mesh and from tests against a second program. The cohesive energy's error also has an allowance for the free atoms, which is largest, and partly a guess, for an open d shell. Both errors leave out the RPA's own error. The calculations went as far as 96 k-points for MnPt."], "values": {"formation_energy_by_the_RPA_in_eV_per_atom": "-0.73 (from α-Mn)", "cohesive_energy_by_the_RPA_in_eV_per_atom": 4.75}, "structure": {"cell": {"a": 2.834, "c": 3.659}, "sites": [["Mn", "1a", 0, 0, 0], ["Pt", "1d", 0.5, 0.5, 0.5]], "relaxed_in": "r²SCAN", "starting_structure": "a measured one from the Crystallography Open Database"}, "notes_on_the_results": {"notes": ["Formation energy by the RPA: −0.73 ± 0.05 eV per atom, from α-Mn (space group I-43m) and fcc Pt (space group Fm-3m), whose energies were found beforehand. That form of Mn is over our size limit for this set-up of the RPA, so its energy is taken as that of antiferromagnetic γ-Mn (space group I4/mmm), less the 64 meV per atom by which PBE puts that above it. r²SCAN makes the moments of metallic Mn too large, so the magnetic part of its energy is the RPA's on PBEsol's orbitals, which in VASP lowers the metal's energy by 0.03 eV for each Mn atom. Solid Pt is as r²SCAN+rVV10 relaxed it, and Mn as PBE did.", "r²SCAN itself gives a formation energy of −0.760 eV per atom, from antiferromagnetic δ-Mn (space group Im-3m, lower in r²SCAN than its usual form).", "Cohesive energy by the RPA: 4.75 ± 0.15 eV per atom, from free atoms, without zero-point motion. For comparison, it gives 2.46 for α-Mn and 5.6 ± 0.3 for fcc Pt, in eV per atom.", "r²SCAN itself gives a cohesive energy of 5.21 eV per atom. All of these leave out spin–orbit coupling, which lowers a free atom of Pt, whose shell is open. That alone would make a measured cohesive energy lower, by up to about 0.27 eV per atom.", "MnPt was run with spin, in the magnetic order that it was relaxed in, and r²SCAN's orbitals give it up to 3.9 μB on an atom.", "The energy of MnPt is lowered by an estimated 0.01 eV per atom, in step with its pure elements' when their magnetism is taken from PBEsol's orbitals, which give truer moments."], "on_the_method": {"uncertainty_of_the_calculation": {"formation energy": "0.05 eV per atom", "cohesive energy": "0.15 eV per atom"}}}, "run_times": {"this_calculation": ["Choice of k-meshes: 1 s on 4 vCPUs (Intel Xeon).", "VASP, r²SCAN ground state, 2 runs (4 atoms, spin-polarised): 32 s (16 k-points) and 8.2 min (18×18×18 k-mesh) on 16 vCPUs (Intel Xeon).", "VASP, RPA@r²SCAN total energy with its ground state (4 atoms, 16 k-points, 460 eV cutoff, all bands, 307 eV response cutoff, spin-polarised): 18 min on 32 vCPUs (AMD EPYC).", "VASP, RPA@r²SCAN total energy at reduced cutoffs with its ground state, 2 runs (4 atoms, 380 eV cutoff, bands to 220 eV, 150 eV response cutoff, spin-polarised): 3.6 min (16 k-points) and 5.9 min (45 k-points) on 16 vCPUs (Intel Xeon).", "VASP, RPA@r²SCAN total energy at reduced cutoffs with its ground state (4 atoms, 96 k-points, 380 eV cutoff, bands to 220 eV, 150 eV response cutoff, spin-polarised): 23 min on 32 vCPUs (AMD EPYC).", "Together these used 27 vCPU-hours."]}}